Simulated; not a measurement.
{"formula": "AmPd2", "space_group": "Fd-3m", "property": "optical response and colour of a metal", "method": {"name": "r²SCAN", "program": "dft", "known_error": "In our tests on 21 metals, its reflectance near 633 nm missed the measured one by 4 percentage points in the median, but by 19 to 28 in copper, TiN and AuAl₂, and in an earlier test by 38 in VN."}, "notes": ["The spectrum is that of independent particles, without local fields or spin–orbit coupling. The free electrons' damping isn't calculated, but taken as 0.1 eV. The transitions between bands are smeared by 0.1 eV, and their lifetimes, which would smooth peaks and dips, are left out.", "A reflectance is a flat surface's at normal incidence, and the colour is that of its mirror reflection in daylight. They and ε are means over polarisations. The film is free-standing and has that mean ε, and the sunlight is AM1.5G. The sphere is far smaller than the wavelength, and a value for a range is a mean over photon energy.", "These are the figures of the magnetic order that is given, and can change much with that order. The plasma energy and colour can be far off if the moments are false. Correlation, which makes the electrons of a narrow f band heavier, is left out, so the real plasma energies are probably lower. r²SCAN misplaces the f levels of Am, so the transitions from or to them are unreliable.", "The lowest plasmon is taken as the first energy at which ε₁ rises through zero with an ε₂ under 2, or under 5 if that zero is sharp. The strongest peak of energy loss can lie far higher. Over 8 eV ε₁ often grazes zero, so the plasmon can be many eV wide, and another zero could have counted. Its energy hasn't been tested against measurement.", "The remaining notes are on the crystal's structure and ground state.", "One compound that might be among its lowest competing phases, Am₁₀Pd₂₁ (structure by analogy, space group C2/m, with 62 atoms in its primitive cell), went uncalculated, so the energy above the hull may be too low.", "Nearly all the compounds of Am from which the hull is built are copies of like elements' compounds, so a missing competing phase is likelier than usual.", "A partly filled 5f shell has several states in r²SCAN, and a calculation can end in one that is up to 0.1 eV per atom above the lowest, with another gap and another ranking of the magnetic orders. In our tests, r²SCAN's volumes for metals with moments on americium ran from 4 to 15% too large. In our tests against measurement, r²SCAN bound trivalent americium too weakly, by about 0.8 eV for each Am atom, and tetravalent by 0.4. So it can make americium divalent where it really isn't.", "The ground state's moments on americium are the spins alone, without the orbital moments that spin–orbit coupling brings. In trivalent americium, the usual kind, the orbital moment cancels the spin, so americium may really have no moment.", "DFT can miss strong correlation in the 5f bands of americium, so the real states at the Fermi level may be quite different.", "r²SCAN can give a metal moments that are too large, or that the real one lacks, and can choose the wrong order."], "caution": "The crystal's structure or ground state is in some doubt; see the notes after the results.", "structure": {"origin_choice": 2, "cell": {"a": 7.734}, "sites": [["Am", "8a", 0.125, 0.125, 0.125], ["Pd", "16d", 0.5, 0.5, 0.5]], "relaxed_in": "r²SCAN", "starting_structure": "a guess, made by putting other elements into another crystal's structure, with its cell estimated from like compounds, by learned potentials and a fit to DFT's volumes"}, "values": {"unscreened_plasma_energy_of_free_electrons_eV": 2.86, "lowest_plasmon_eV": 8.88, "interband_onset_eV": null, "reflectance_percent": {"450 nm": 54, "550 nm": 56, "633 nm": 56, "650 nm": 56}, "permittivity_at_633_nm": {"ε1": 0.84, "ε2": 24}, "interband_ε2": {"0.5 eV": 44, "0.75 eV": 34, "1 eV": 35, "1.25 eV": 26, "1.5 eV": 30, "2 eV": 24, "3 eV": 13, "5 eV": 6.8}, "colour_CIELAB": {"L*": 80, "a*": -2, "b*": 2, "C*": 3}, "sunlight_absorbed_by_an_opaque_piece_percent": 43, "daylight_through_a_10_nm_film_percent": 20, "absorption_of_a_small_sphere_in_water_um2_per_um3": {"400 to 700 nm": 15, "700 to 1350 nm": 4.4}, "mean_interband_ε2_from_800_to_2500_nm": 32}, "ground_state": {"method": "r²SCAN", "program": "dft", "energy_above_hull_meV_per_atom": 0, "magnetic_order": "ferromagnetic"}, "notes_on_the_results": {"notes": ["The mean ε₁ first rises through zero at 0.65 eV, but with an ε₂ of 38 that is too damped to count as a plasmon. The lowest zero that is sharp, or has little loss, is the plasmon at 8.88 eV.", "The mean ε₂ of the transitions between bands is already over 1 at 0.3 eV, the lowest energy that is looked at, so no onset is given. A clear window, in which it stays under 1 just above the plasmon, is looked for only where the plasmon lies under 5 eV.", "The absorption of a small sphere of it in water has no strong, clear peak between 0.5 and 5 eV, but rises to 75 μm² per μm³ by 5 eV. The sphere's plasmon needs ε₁ near −3.5 and a small ε₂.", "The remaining notes are on the crystal's structure and ground state.", "Spin–orbit coupling takes the ground state's density of states at the Fermi level from 0.72 to 1.48 per eV per atom. So large a change may come from a sharp peak, and is then unreliable."]}, "run_times": {"this_property": ["r²SCAN single point with independent-particle optics (6 atoms, 9×9×9 k-mesh, 78 empty bands, k·p interpolation between the k-points, spin-polarised): 30 min on 4 vCPUs (Intel Xeon)."]}}